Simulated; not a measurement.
{"formula": "Mg2Rh2Ge3", "space_group": "C2/m", "property": "electric field gradients and quadrupole couplings", "method": {"name": "r²SCAN", "program": "dft", "known_error": "In our tests on 74 crystals, 83 quadrupole couplings of various elements lay typically 10% from the measured ones, and within 25% four times in five, though small ones can be far off."}, "notes": ["The gradients are for atoms at rest. Vzz is the tensor's principal value of largest size. A coupling is the size of eQVzz/h, for the isotope's tabulated quadrupole moment Q (Stone, IAEA, INDC(NDS)-0833, 2021). A site's number counts its element's sites in the structure's order."], "caution": "Some of these results are doubtful; see the notes after them.", "values": {"sites": {"Mg": {"Vzz_1e21_V_per_m2": -1.6, "asymmetry": 0.64, "Vzz_axis": "towards a neighbouring Rh", "isotope": "25Mg", "quadrupole_coupling_size_MHz": 7.68, "highest_NQR_line_MHz": 2.16}, "Rh": {"Vzz_1e21_V_per_m2": -3.13, "asymmetry": 0.36}, "Ge1": {"Vzz_1e21_V_per_m2": -18.8, "asymmetry": 0.81, "isotope": "73Ge", "quadrupole_coupling_size_MHz": 89.2, "highest_NQR_line_MHz": 14.1}, "Ge2": {"Vzz_1e21_V_per_m2": 8.11, "asymmetry": 0.6, "isotope": "73Ge", "quadrupole_coupling_size_MHz": 38.4, "highest_NQR_line_MHz": 6.21}}}, "structure": {"cell": {"a": 9.453, "b": 3.927, "c": 6.806, "beta": 112.96}, "sites": [["Mg", "4i", 0.3373, 0, 0.194], ["Rh", "4i", 0.3727, 0, 0.7866], ["Ge", "2a", 0, 0, 0], ["Ge", "4i", 0.1269, 0, 0.462]], "relaxed_in": "r²SCAN", "starting_structure": "a calculated one from the Alexandria database"}, "ground_state": {"method": "r²SCAN", "program": "dft", "energy_above_hull_meV_per_atom": 59, "magnetic_order": "none"}, "notes_on_the_results": {"notes": ["At Rh, Ge1 and Ge2, a coarser mesh of k-points may change the gradient by up to a quarter, or by 0.04 × 10²¹ V/m² where it is small.", "Where the asymmetry is near 1, Vzz's sign and axis say little."]}, "run_times": {"this_property": ["r²SCAN single point with electric field gradients, 2 runs (7 atoms): 16 s (1,728 k-points) and 28 s (3,900 k-points) on 16 vCPUs (AMD EPYC)."]}}